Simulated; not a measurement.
{"formula": "Cu2CdSnS4", "space_group": "Pmn2_1", "property": "Mössbauer parameters", "of": {"nucleus": "119Sn"}, "method": {"name": "r²SCAN", "program": "dft", "known_error": "In our tests its isomer shifts missed 27 measured ones by 0.12 mm/s on average, and its splittings were typically a quarter off, and too large for tin(II)."}, "notes": ["The parameters are for atoms at rest. Velocities are for the γ ray of 23.87 keV. The splitting has the sign of eQVzz, for the excited level's tabulated quadrupole moment Q of −132 mb (Stone, IAEA, INDC(NDS)-0833, 2021).", "The isomer shift is against CaSnO₃ or SnO₂, from the density at the nucleus by a straight line that is fitted to the measured shifts of 27 sites. How well it ranks similar crystals hasn't been tested.", "Spin–orbit coupling is left out, which can move the gradients at and beside Sn. In our tests it moved some heavy elements' by next to nothing, and Bi's in Bi₂Se₃ by over half.", "The remaining notes are on the crystal's structure and ground state.", "r²SCAN puts Cu's and Ag's filled d levels too high, so such a compound's gap is typically 0.6 to 1.1 eV too narrow, and can close."], "structure": {"cell": {"a": 7.853, "b": 6.719, "c": 6.43}, "sites": [["Cu", "4b", 0.2504, 0.1677, 0], ["Cd", "2a", 0, 0.3335, 0.5015], ["Sn", "2a", 0, 0.6737, 0.9994], ["S", "2a", 0, 0.3235, 0.8981], ["S", "2a", 0, 0.6951, 0.3787], ["S", "4b", 0.257, 0.1477, 0.3573]], "relaxed_in": "r²SCAN", "starting_structure": "a guess, made by putting other elements into a known structure and scaling its cell"}, "values": {"sites": {"Sn": {"isomer_shift_mm_per_s": 1.61, "quadrupole_splitting_mm_per_s": -0.08, "Vzz_1e21_V_per_m2": 0.91, "asymmetry": 0.33, "Vzz_axis": "at 87° to its shortest bond (to S)"}}}, "ground_state": {"method": "r²SCAN", "program": "dft", "energy_above_hull_meV_per_atom": 9, "magnetic_order": "none"}, "notes_on_the_results": {"notes": ["By Löwdin's projections, Sn's valence shell holds 1.24 s and 1.97 p electrons, of which the p orbital along the axis of Vzz holds 0.66 electrons, and the two across it 0.66 each on average. These counts move charge from anions to cations, so they compare only between sites with like neighbours, and to about 0.03 electron. In our tests an imbalance of under 0.2 electron followed the gradient poorly. In a few test crystals an s electron was worth about +3.6 mm/s of shift, and a p electron −0.4."]}, "run_times": {"this_property": ["r²SCAN single point with electric field gradients (16 atoms, 120 k-points): 34 s on 4 vCPUs (AMD EPYC).", "r²SCAN single point (16 atoms, 120 k-points): 45 s on 4 vCPUs (AMD EPYC).", "Together these used 5.3 vCPU-minutes."]}}